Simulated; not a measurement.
{"formula": "LaSb2", "space_group": "Cmce", "property": "surface energy and work function", "of": {"face": "(1 1 0)", "termination": "LaSb (out of LaSb2), with Sb (out of LaSb2) at 1.08 Å and LaSb2 at 2.22 Å beneath it as cut"}, "method": {"name": "r²SCAN+rVV10 on a slab", "program": "dft", "known_error": "In our r²SCAN tests, work functions were 0.2 eV too low on average and up to 0.7 (37 faces of 16 crystals), and five elements' mean surface energies within 21% of measurement; compounds' are untested."}, "notes": ["The surface stress is rough: in our test on one face of a metal, it went from 0.8 to 1.9 N/m with the mesh and the thickness.", "The cut isn't flat, but goes round some atoms.", "The cut breaks 14.4 La–Sb (3.26 to 3.48 Å) and 4.8 Sb–Sb (3.10 to 3.16 Å) bonds per nm², for the two new faces together.", "The slab is bare and stoichiometric. A learned potential (PET-OMat) chose its cut and starting positions, from which r²SCAN+rVV10 relaxed it, with its middle held. A reconstruction may have been missed, and no other thickness was tried.", "The values leave out spin–orbit coupling."], "caution": "Some of these results are doubtful; see the notes after them.", "structure": {"cell": {"a": 6.328, "b": 6.208, "c": 18.738}, "sites": [["La", "8f", 0, 0.1346, 0.1099], ["Sb", "8e", 0.25, 0.3696, 0.25], ["Sb", "8f", 0, 0.1295, 0.4383]], "relaxed_in": "r²SCAN+rVV10", "starting_structure": "a calculated one from the Materials Project", "slab": {"atoms": 36, "thickness_A": 13.3, "surface_cell": {"a": 4.43, "b": 18.74, "gamma": 90.0}}}, "values": {"surface_energy_J_per_m2": 0.92, "work_function_eV": 3.79, "tensile_surface_stress_averaged_over_directions_N_per_m": 1.1, "outer_atoms_move_out_from_slab_middle_A": {"La": -0.25, "Sb": -0.13}}, "ground_state": {"method": "r²SCAN+rVV10", "program": "dft", "energy_above_hull_meV_per_atom": 0, "magnetic_order": "none"}, "notes_on_the_results": {"notes": ["Relaxing moves Sb atoms by up to 1.2 Å, so the values are of a face that has rearranged, and may no longer end as it was cut.", "Another cut of this face gives 0.88 J/m²."]}, "run_times": {"this_property": ["The learned potential PET-OMat, first guess at the structure, which DFT may not use (12 atoms): 8 s on 4 vCPUs (Intel Xeon).", "The learned potential PET-OMat, screening and relaxations of candidate slabs, 3 runs (at most 112 atoms): from 22 s (1 face) to 6.5 min (14 faces) on 16 vCPUs, summing to 8.2 min.", "r²SCAN+rVV10 relaxation in a fixed cell, 4 runs (cell with vacuum): from 21 s (12 atoms, 81 k-points, 5 steps) to 4.5 min (36 atoms, 18 k-points, 10 steps) on 16 vCPUs (AMD EPYC), summing to 8.8 min.", "r²SCAN+rVV10 single point, 7 runs: from 17 s (12 atoms, 169 k-points, cell with vacuum) to 97 s (36 atoms, 39 k-points, cell with vacuum) on 16 vCPUs (AMD EPYC), summing to 6.1 min.", "Together these used 6.2 vCPU-hours.", "These runs were for 4 cuts of its faces together."]}}